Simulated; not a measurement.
{"formula": "YRhO3", "space_group": "Pnma", "property": "band gap under pressure", "method": {"name": "r²SCAN, from cells of slightly less and more volume with the shape and atoms relaxed, at 0 K", "program": "dft", "known_error": "In our tests of r²SCAN on nine mostly stiff crystals without moments, the gap's dE/d ln V was on average 1.0 eV from the measured one and its dE/dP 7 meV per GPa, though a soft crystal's error per GPa can be many times that."}, "notes": ["The remaining notes are on the crystal's structure and ground state.", "In our tests on compounds of Rh, Ir, Pd, Pt or Au with oxygen or a halogen, the gap in r²SCAN was typically 30 to 50% narrower than HSE06's, which may itself be too wide."], "values": {"gap_slope_with_pressure_meV_per_GPa": 5.3, "gap_slope_with_log_volume_eV": -1.06, "least_direct_gap_slope_with_log_volume_eV": -1.06, "hydrostatic_bulk_modulus_GPa": 201}, "structure": {"cell": {"a": 5.751, "b": 7.586, "c": 5.227}, "sites": [["Y", "4c", 0.0836, 0.25, 0.4705], ["Rh", "4a", 0, 0, 0], ["O", "4c", 0.4489, 0.25, 0.6317], ["O", "8d", 0.1907, 0.5615, 0.6775]], "relaxed_in": "r²SCAN", "starting_structure": "a calculated one from the Materials Project"}, "ground_state": {"method": "r²SCAN", "program": "dft", "energy_above_hull_meV_per_atom": 0, "band_gap_eV": 1.2, "magnetic_order": "none"}, "notes_on_the_results": {"notes": ["With 2% less and more volume (steps of 0.02 in ln V), and the shape and atoms relaxed, the pressure changes by +4.18 and −3.85 GPa, which is a bulk modulus of 201 GPa. Each 1% of volume changes a by 0.12%, b by 0.40% and c by 0.48%.", "The r²SCAN gap changes by +21 meV when squeezed and by −21 meV when stretched, so dE/d ln V is −1.06 eV and dE/dP is 5.3 meV per GPa.", "The gap stays direct, so the least direct gap has nearly the same slope."]}, "run_times": {"this_property": ["r²SCAN relaxation in a fixed cell, 8 runs (20 atoms, 180 k-points): from 11 s (3 steps) to 18 s (4 steps) on 16 vCPUs (AMD EPYC), summing to 1.9 min.", "r²SCAN single point with band energies, 3 runs (20 atoms, bands at 54 k-points): from 8 s to 10 s (both of those: 54 k-points) on 16 vCPUs (AMD EPYC), summing to 27 s.", "Together these used 38 vCPU-minutes."]}}